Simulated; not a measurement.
{"fragment": "Ir(MeCp)(chd)", "formula": "IrC12H15", "abbreviations": {"MeCp": "methylcyclopentadienyl, C6H7", "chd": "1,3-cyclohexadiene, C6H8"}, "face": "Ir(111)", "about": "Part of a network of reactions for the thermal atomic layer deposition of Ir on itself. The slab was cut from the crystal at rev-vdW-DF2's lattice (a = 3.859 Å), and is 11.1 Å thick, with its lowest 67% of atoms held. In rev-vdW-DF2's tests of this slab with Cl, CO and an adatom, a finer k-mesh than the energies' moved an energy of adsorption by up to 0.02 eV (1.0%), a wider cell (where the site was the same) by 0.05 eV (2.3%), and more held layers by 0.06 eV (2.9%), where the percentages are of those energies' mean size.", "method": "Plane-wave PAW DFT. rev-vdW-DF2 made the structures and vibrations, from starts that learned potentials proposed, and r²SCAN+rVV10, optB88-vdW and RPBE are single points on those structures. optB88-vdW is close kin to rev-vdW-DF2, so their agreement shows little, and RPBE has no dispersion, so it binds large fragments too weakly. A star marks what is adsorbed. Each fragment is alone in its cell on a clean face, where a film that grows is crowded and rough. Energies are electronic, with no zero-point energy unless they say so. The slab is Ir150, with its lowest 100 atoms held, in a cell of 1.61 nm² by 32.5 Å, with a dipole correction. Its k-mesh is 2×2 shifted for structures and 3×3 shifted for energies, which are extrapolated from a Gaussian smearing of 0.2 eV. Each energy had a search for lower electronic states. rev-vdW-DF2's also tested for a magnet, and the other methods have spin only where it found one. Free molecules and solids were relaxed in rev-vdW-DF2 too, in cells and meshes of their own, and each method has one cutoff for them and the slab. Atoms count as bonded within 1.22 times the sum of their covalent radii plus 0.1 Å, and hollows of different stacking aren't told apart. Wavenumbers are with the slab held still, so by the reduced mass the stretch of a bond to one of its atoms is too low, by up to about half where that atom is much the lighter.", "search": "The learned potential PET-MAD relaxed 64 starts, which were made by bringing the free molecule down onto the face, so a form that lies behind a barrier isn't among them. It then tried 32 changes to the lowest. Another learned potential relaxed 96 more starts. DFT relaxed 4 of the proposed structures. Its metal stayed off the slab. ", "known_errors": ["Against 9 binding energies of H, O and small molecules on Ru, Rh and Ir, derived from measurements, the mean absolute error was 0.33 eV (29% of the mean size) in rev-vdW-DF2, 0.49 (43%) in r²SCAN+rVV10, 0.33 (29%) in optB88-vdW and 0.29 (25%) in RPBE. In rev-vdW-DF2, all of them were too strong. RPBE's error is mostly that of NH₃ and two alkanes, which it binds too weakly or not at all. In rev-vdW-DF2, 7 differences between them of over 0.2 eV (0.61 on average) were 25% off, and 100% had the right sign. So rev-vdW-DF2 missed our pass mark (0.2 eV and 25%, with differences under 50% off and 85% right in sign). Trends between faces are barely tested. No measured case had a halogen, a precursor or a large ligand, or was on Mo or a compound.", "In all 26 whole reactions that were checked against tabulated enthalpies (of metal halides, carbonyls and RuO₄), all four methods put the way from the gaseous precursor to the film too far uphill, by a mean 1.6 to 1.9 eV a molecule (47% to 57% of the mean size). Their spread doesn't show this error, and how it's shared among the steps is unknown.", "A random 75 early fragments were searched again, about three times as hard and from another seed. In rev-vdW-DF2 that found a state over 0.1 eV lower (3% of a mean formation energy) in 6 of them, by at most 0.8 eV. The larger ones among them had had about 50 to 65 starts on PET-MAD, where later ones have 112."], "adsorption_energy_eV": {"reaction": "Ir(MeCp)(chd)(g) → Ir(MeCp)(chd)*", "rev-vdW-DF2": -1.18, "r²SCAN+rVV10": -1.57, "optB88-vdW": -1.26, "RPBE": 0.53, "range": "2.10 eV, 185% of their mean size (0.39 eV without RPBE)", "signs": "differ, but only by RPBE's"}, "formation_energy_eV": {"reaction": "Ir(solid) + 12 CH4(g) → Ir(MeCp)(chd)* + 16.5 H2(g)", "rev-vdW-DF2": 12.4, "r²SCAN+rVV10": 13.63, "optB88-vdW": 12.32, "RPBE": 15.56, "range": "3.24 eV, 24% of their mean size (1.31 eV without RPBE)", "signs": "agree"}, "desorption": {"about": "Whole, by detailed balance with an ideal gas, assuming that every collision sticks with no barrier, on 15 sites a nm². It may react sooner. The adsorbate's atoms vibrate harmonically on a rigid slab, with imaginary modes and those under 50 cm⁻¹ raised to that, which understates the entropy of what is loosely bound.", "°C": [200, 300, 400], "rev-vdW-DF2_zero_point_change_on_adsorbing_eV": -0.06, "free_energy_of_adsorption_at_10_Pa_eV": {"rev-vdW-DF2": [0.22, 0.51, 0.8], "r²SCAN+rVV10": [-0.18, 0.12, 0.41], "optB88-vdW": [0.13, 0.43, 0.72]}, "log10_rate_constant_per_s": {"rev-vdW-DF2": [5.9, 8.1, 9.6], "r²SCAN+rVV10": [1.8, 4.6, 6.6], "optB88-vdW": [5.0, 7.3, 8.9], "range": [4.1, 3.5, 3.0]}, "unbound_at_this_structure_or_too_weakly_bound_for_a_rate_in": ["RPBE"]}, "in_rev-vdW-DF2": {"bonded": "C to 1 Ir", "bonds_to_the_slab_Å": {"C19–Ir(s)": [2.12]}, "own_bonds_Å": {"Ir1–C6": 2.22, "C2–C6": 1.49, "Ir1–C7": 2.28, "C6–C7": 1.43, "Ir1–C9": 2.23, "C7–C9": 1.43, "Ir1–C11": 2.21, "C9–C11": 1.43, "Ir1–C13": 2.14, "C6–C13": 1.46, "C11–C13": 1.44, "Ir1–C15": 2.14, "Ir1–C17": 2.14, "C15–C17": 1.43, "Ir1–C19": 2.42, "C17–C19": 1.49, "Ir1–H20": 1.84, "C19–H20": 1.25, "C19–C21": 1.54, "C21–C24": 1.53, "Ir1–C27": 2.15, "C15–C27": 1.44, "C24–C27": 1.51}, "bader_charge_e": 0.44, "bader_charges_e": {"Ir1": 0.58, "C2": 0.05, "C6": -0.05, "C7": -0.1, "C9": -0.09, "C11": -0.09, "C13": -0.11, "C15": -0.1, "C17": -0.1, "C19": -0.13, "C21": 0.04, "C24": 0.06, "C27": -0.09}, "work_function_eV": {"clean": 5.75, "with_it": 3.92}, "d_band_centre_of_the_bonded_atoms_when_clean_eV": -2.13, "largest_move_of_a_slab_atom_Å": 0.19, "wavenumbers_cm-1": "22 32 40 50 64 93 119 163 166 179 199 216 266 299 335 352 384 394 420 457 517 563 585 604 615 625 697 783 810 818 826 842 853 870 881 885 905 912 919 964 976 994 1004 1007 1016 1026 1044 1048 1090 1139 1151 1195 1207 1218 1242 1282 1302 1314 1323 1356 1369 1370 1376 1385 1396 1431 1435 1440 1456 1777 2832 2910 2917 2943 2962 2999 3024 3032 3034 3072 3074 3095 3125 3160", "poses_and_their_eV_above_it_on_the_structures_mesh": [["C to 1 Ir", 0.0], ["C to 1 Ir", 0.08], ["C to 1 Ir (×3)", 0.2]], "structure_Å": "Ir1 0.00 0.00 3.96; C2 -1.25 -3.01 4.60; H3 -1.97 -2.60 5.31; H4 -0.97 -4.02 4.94; H5 -1.73 -3.11 3.62; C6 -0.03 -2.15 4.50; C7 0.83 -2.04 3.36; H8 0.68 -2.53 2.40; C9 1.90 -1.14 3.69; H10 2.67 -0.82 2.99; C11 1.77 -0.74 5.05; H12 2.45 -0.08 5.60; C13 0.55 -1.33 5.55; H14 0.15 -1.21 6.55; C15 -1.87 0.93 4.43; H16 -2.60 0.36 5.02; C17 -1.77 0.75 3.02; H18 -2.47 0.10 2.48; C19 -0.78 1.59 2.30; H20 0.36 1.12 2.54; C21 -0.67 3.01 2.90; H22 0.10 3.59 2.36; H23 -1.64 3.51 2.70; C24 -0.36 3.00 4.40; H25 0.72 3.14 4.57; H26 -0.87 3.84 4.90; C27 -0.79 1.69 5.02; H28 -0.70 1.63 6.11; Ir(s) -0.75 1.48 0.19"}, "run_times": ["a search for a fragment's poses with the learned potential PET-MAD (178 atoms): 1,003 s on 16 vCPUs (AMD EPYC).", "relaxations with a learned potential, and not DFT (178 atoms): 26 s on one shared H100.", "rev-vdW-DF2 relaxation of a slab, 5 runs (150 to 178 atoms): 177 to 2,240 s each on 16 vCPUs (AMD EPYC).", "a run of the DFT code that needed more memory, 2 runs (150 to 178 atoms): 247 to 257 s each on 16 vCPUs (AMD EPYC).", "rev-vdW-DF2 single point on a slab, with a search for lower electronic states, 2 runs (150 to 178 atoms): 955 to 979 s each on 32 vCPUs (AMD EPYC).", "r²SCAN+rVV10 single point on a slab, with a search for lower electronic states, 2 runs (150 to 178 atoms): 796 to 926 s each on 16 vCPUs (AMD EPYC).", "optB88-vdW single point on a slab, with a search for lower electronic states, 2 runs (150 to 178 atoms): 234 to 293 s each on 16 vCPUs (AMD EPYC).", "RPBE single point on a slab, with a search for lower electronic states, 2 runs (150 to 178 atoms): 158 to 205 s each on 16 vCPUs (AMD EPYC).", "rev-vdW-DF2 single point on a slab, with a search for lower electronic states (150 atoms): 92 s on 16 vCPUs (AMD EPYC).", "rev-vdW-DF2 force constants of an adsorbate by finite differences in the DFT code, 5 runs (178 atoms): 1,516 to 2,493 s each on 16 vCPUs (AMD EPYC)."]}